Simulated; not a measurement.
{"formula": "LiTbCu2P2", "space_group": "P-3m1", "property": "Bader charges", "method": {"name": "r²SCAN, with Bader's analysis of the density", "program": "our DFT code", "known_error": "In our tests on ten compounds of lanthanides with 4f in the core, our DFT code's charge on the lanthanide was 0.03 to 0.08 e higher than VASP's, and no other element's differed by more."}, "notes": ["A Bader charge is not an oxidation state: in a salt it's usually smaller, and in an alloy it also counts how the atoms share the space.", "Our own script averages the atoms' charges, and gives any maximum of the density on a bond between two like atoms of a non-metal or metalloid to those atoms.", "Electrons between the atoms, as in an electride, count as an atom's unless the density has a maximum there.", "The remaining notes are on the crystal's structure and ground state.", "Tb is calculated as trivalent, with its 4f electrons held in the core, so their moment and levels are left out. Its PAW file is pslibrary's, regenerated with an added f projector that was set by agreement with VASP."], "values": {"mean_charges_e": {"Li": 0.86, "Tb": 1.69, "Cu": 0.04, "P": -1.32}, "mean_basin_volumes_Å3": {"Li": 3.1, "Tb": 16.1, "Cu": 13.6, "P": 21.8}}, "structure": {"cell": {"a": 3.966, "c": 6.604}, "sites": [["Li", "1a", 0, 0, 0], ["Tb", "1b", 0, 0, 0.5], ["Cu", "2d", "1/3", "2/3", 0.1696], ["P", "2d", "1/3", "2/3", 0.7641]], "relaxed_in": "r²SCAN", "starting_structure": "a calculated one from the Materials Project"}, "ground_state": {"method": "r²SCAN", "program": "our DFT code", "energy_above_hull_meV_per_atom": 0, "magnetic_order_without_4f_moments": "none"}, "run_times": {"this_property": ["Our DFT code, r²SCAN single point with Bader charges (6 atoms, 1,176 k-points): 15 s on 4 vCPUs (AMD EPYC)."]}}